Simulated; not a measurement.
{"formula": "AlAs", "crystal": "AlAs", "space_group": "F-43m", "property": "how much a point defect lowers the lattice thermal conductivity", "of": {"defect": "P on Al's site", "site": "4a (0, 0, 0)", "charge": 0, "unpaired_electrons": 0, "guest's_distance_from_that_site_in_r²SCAN_Å": 0.0, "masses_amu": {"P": 31.0, "Al": 27.0}, "1e20_per_cm3_as_percent_of_the_atoms": 0.23}, "series": ["Defects on Al's site in AlAs, at a charge of 0, as scatterers of heat", "P on Al's site in AlAs, at each charge, as a scatterer of heat", "P on Al's site in different crystals, at a charge of 0, as a scatterer of heat"], "method": {"programs": "VASP 6.6.1 for the forces, phono3py 4.13 for three-phonon scattering and the Boltzmann equation, FourPhonon 1.3 for four-phonon scattering, and our own scripts for the sum over the three lowest branches, isotope scattering (by Tamura's formula), relaxations, force constants and T-matrix", "steps": ["The defect's spin and starting structure were taken from a separate search of ours in VASP, among several structures. By that search's energies in r²SCAN, set against HSE06's band edges, this is its stable charge for Fermi levels from 1.23 to 1.96 eV above the valence-band top, in a gap of 2.09 eV.", "It was relaxed in r²SCAN in supercells of 64 and 216 sites, and from r²SCAN's structure in HSE06 and in PBEsol in 64, each at that method's own lattice constants. Since one k-point can distort a defect in the small supercell, r²SCAN relaxed it there with 4 symmetric ones, and the force that one alone then leaves was taken out of the other two methods' relaxations. Its distances and stretching constants are given for the large supercell in r²SCAN, and for the small one in the other two.", "In each of those, force constants were calculated for the guest and its first neighbours, and for any far-moved or spin-bearing atoms and their neighbours, by moves of ±0.02 Å, with symmetry used for equivalent atoms. In r²SCAN's small supercell that was done for the nearest 17 atoms, out to about the second neighbours, and every method takes the outer ones' part from there. HSE06 and PBEsol take the change from the small supercell to the large one from r²SCAN. Further out, to about 11 Å, the change in the force constants comes from the defect's strain and the pure crystal's third-order constants.", "Each phonon's rate of scattering is the T-matrix's, which holds to all orders for one defect in an endless crystal (after Mingo and others, 2010). It's averaged over the defect's orientations, multiplied by the concentration, and added to the phonon's other rates. A rate that is given for a frequency is a weighted mean over the phonons within about 12% of it, each scaled to it as the fourth power (or within about 20% and as the square, for the pure crystal's). So near a sharp resonance it can be far from the rate at that very frequency. Mass and bonds interfere, so their separate parts don't add up to the whole. A resonance here is a frequency at which one scattering channel's phase shift rises through an odd multiple of π/2, where that channel scatters as strongly as it can. It may be sharp or very broad, and is counted only if the shift goes on by at least 0.1π before it falls back. The shifts are found with the crystal's spectrum smoothed over about 0.2% of its highest frequency, so a resonance that needs a sharper feature of that spectrum, such as a flat band's edge, isn't counted. In 200 tests on coarser grids of frequencies and wavevectors, 96% gave the same result within 3%. In the others the lowest resonance moved by up to 60%, or was found on only one grid.", "The pure crystal was relaxed in each method, at 0 K and with no thermal expansion. HSE06's was relaxed in r²SCAN with the hybrid's change in the forces and stress added, as found in a supercell of 64 atoms.", "Its harmonic force constants come from moving each atom by ±0.02 Å, in r²SCAN in a supercell of 216 atoms. HSE06's and PBEsol's are those, plus the method's own difference from r²SCAN in 64 atoms. Each supercell has one k-point, away from Γ, and a cutoff of 420 eV. The dipoles' long-range part has VASP's Born charges in PBEsol, and the electronic permittivity in r²SCAN from our DFT code. It's multiplied by 0.99 in HSE06 and 0.89 in PBEsol, as fitted to their distant force constants.", "Its third- and fourth-order constants were fitted to the forces in small, randomly shaken supercells, in r²SCAN and in PBEsol. HSE06 has no fit of its own. It takes r²SCAN's, with the third order multiplied by 1.01, the ratio of the two methods' cubic forces in one shaken supercell.", "The conductivity is the lattice's alone, with three-phonon, four-phonon and natural isotope scattering, and is a mean over directions unless one is named. Relaxation times were summed over a mesh of 29,791 wavevectors, except in the three lowest branches, which our own script summed over 6,000 distinct ones that crowd towards Γ. There the three- and four-phonon rates are interpolated, with the three-phonon ones near Γ calculated on meshes two and four times as fine. For longer waves than were calculated, both are taken to fall as the square of the frequency. What the full solution of the Boltzmann equation adds to the relaxation times' result was taken from a mesh of 9,261 wavevectors, and the tunnelling between branches was added."], "known_error": "This method missed our pass mark against measurements at 300 K. For 11 impurities that give few free carriers, r²SCAN's added thermal resistivity is typically off by a factor of 1.6, either way, where the mark was 1.5. The worst three are off by 2.5 to 3, and the conductivity itself typically by 22%. Of 21 pairs of their samples that differ clearly, 15 are in the right order. A twelfth impurity gave no result. The change in the force constants is cut off beyond the nearest atoms, in every method alike. Against r²SCAN's own forces for a frozen sound wave, on ten dopants, that put the bonds' part of the scattering off by about 10% in the middle of the acoustic band, and by a typical factor of 1.5 (2.7 at worst) at the lowest frequencies tested, either way. Against published calculations of 12 defects, r²SCAN's added resistivity is within 40% for nine. For three shallow dopants it's about two to four times smaller than theirs, which we haven't explained."}, "results": {"r²SCAN": {"mean_conductivity_at_300_K_W_per_m_K": {"pure": 99.9, "1e17 per cm³": 98.9, "1e18 per cm³": 91.8, "1e19 per cm³": 64.5, "1e20 per cm³": 25.9, "1e21 per cm³": 6.91}, "defects_per_cm3_that_lower_it_by": {"a tenth": 1.3e+18, "half": 2.3e+19}, "with_1e20_defects_per_cm3": {"fall_at_300_K_percent": 74, "added_thermal_resistivity_at_300_K_m_K_per_kW": 29, "conductivity_at_300_K_with_part_of_the_scattering_W_per_m_K": {"the change of mass alone": 99.0, "the change of the bonds alone": 26.0}, "other_conductivities_W_per_m_K": {"at 200 K": {"pure": 173, "with_defects": 32.8}, "at 400 K": {"pure": 68.4, "with_defects": 21.7}, "at 600 K": {"pure": 39.9, "with_defects": 16.4}, "with boundaries that limit free paths to 20 nm, at 300 K": {"pure": 9.52, "with_defects": 6.6}, "with boundaries that limit free paths to 100 nm, at 300 K": {"pure": 27.6, "with_defects": 12.4}, "with boundaries that limit free paths to 1000 nm, at 300 K": {"pure": 68.7, "with_defects": 18.5}}, "below_which_half_of_the_heat_is_carried_by_relaxation_times_at_300_K": {"frequency_THz": {"pure": 2.5}, "free_path_nm": {"pure": 350}}, "mean_scattering_rates_of_phonons_at_300_K_per_ns": {"0.5 THz": {"by_the_defects": 0.24, "by_their_mass_alone": 4.4e-05, "by_their_bonds_alone": 0.24, "in_the_pure_crystal": 1.0}, "1 THz": {"by_the_defects": 5.4, "by_their_mass_alone": 0.0008, "by_their_bonds_alone": 5.4, "in_the_pure_crystal": 3.3}, "1.5 THz": {"by_the_defects": 66, "by_their_mass_alone": 0.005, "by_their_bonds_alone": 66, "in_the_pure_crystal": 4.8}, "2 THz": {"by_the_defects": 240, "by_their_mass_alone": 0.023, "by_their_bonds_alone": 240, "in_the_pure_crystal": 7.1}, "3 THz": {"by_the_defects": 70, "by_their_mass_alone": 0.24, "by_their_bonds_alone": 69, "in_the_pure_crystal": 18}, "4 THz": {"by_the_defects": 53, "by_their_mass_alone": 0.21, "by_their_bonds_alone": 52, "in_the_pure_crystal": 54}}}, "lowest_resonance": {"frequency_THz": 2.0}, "the_guest's_neighbours": [{"to": "4 As", "distance_Å": 2.53, "stretching_constant_eV_per_Å2": 2.7}], "Al's_neighbours_in_the_pure_crystal": [{"to": "4 As", "distance_Å": 2.46, "stretching_constant_eV_per_Å2": 5.8}], "principal_stiffnesses_against_moving_that_atom_alone_eV_per_Å2": {"P": [7.3, 7.3, 7.3], "Al in the pure crystal": [10.1, 10.1, 10.1]}}, "HSE06": {"mean_conductivity_at_300_K_W_per_m_K": {"pure": 99.6, "1e17 per cm³": 98.3, "1e18 per cm³": 89.7, "1e19 per cm³": 61.6, "1e20 per cm³": 24.3, "1e21 per cm³": 6.2}, "defects_per_cm3_that_lower_it_by": {"a tenth": 1e+18, "half": 2e+19}, "with_1e20_defects_per_cm3": {"fall_at_300_K_percent": 76, "added_thermal_resistivity_at_300_K_m_K_per_kW": 31, "conductivity_at_300_K_with_part_of_the_scattering_W_per_m_K": {"the change of mass alone": 98.7, "the change of the bonds alone": 24.4}, "other_conductivities_W_per_m_K": {"at 200 K": {"pure": 173, "with_defects": 30.3}, "at 400 K": {"pure": 68.3, "with_defects": 20.5}, "at 600 K": {"pure": 40.2, "with_defects": 15.6}, "with boundaries that limit free paths to 20 nm, at 300 K": {"pure": 9.58, "with_defects": 6.59}, "with boundaries that limit free paths to 100 nm, at 300 K": {"pure": 27.6, "with_defects": 12.2}, "with boundaries that limit free paths to 1000 nm, at 300 K": {"pure": 68.2, "with_defects": 17.8}}, "below_which_half_of_the_heat_is_carried_by_relaxation_times_at_300_K": {"frequency_THz": {"pure": 2.5}, "free_path_nm": {"pure": 360}}, "mean_scattering_rates_of_phonons_at_300_K_per_ns": {"0.5 THz": {"by_the_defects": 0.35, "by_their_mass_alone": 4.5e-05, "by_their_bonds_alone": 0.35, "in_the_pure_crystal": 1.1}, "1 THz": {"by_the_defects": 9.0, "by_their_mass_alone": 0.00081, "by_their_bonds_alone": 9.0, "in_the_pure_crystal": 3.3}, "1.5 THz": {"by_the_defects": 140, "by_their_mass_alone": 0.0051, "by_their_bonds_alone": 140, "in_the_pure_crystal": 4.5}, "2 THz": {"by_the_defects": 230, "by_their_mass_alone": 0.024, "by_their_bonds_alone": 230, "in_the_pure_crystal": 7.2}, "3 THz": {"by_the_defects": 69, "by_their_mass_alone": 0.25, "by_their_bonds_alone": 68, "in_the_pure_crystal": 19}, "4 THz": {"by_the_defects": 53, "by_their_mass_alone": 0.22, "by_their_bonds_alone": 53, "in_the_pure_crystal": 46}}}, "lowest_resonance": {"frequency_THz": 1.8}, "the_guest's_neighbours": [{"to": "4 As", "distance_Å": 2.51, "stretching_constant_eV_per_Å2": 3.0}], "Al's_neighbours_in_the_pure_crystal": [{"to": "4 As", "distance_Å": 2.46, "stretching_constant_eV_per_Å2": 5.9}], "principal_stiffnesses_against_moving_that_atom_alone_eV_per_Å2": {"P": [7.9, 7.9, 7.9], "Al in the pure crystal": [10.2, 10.2, 10.2]}}, "PBEsol": {"mean_conductivity_at_300_K_W_per_m_K": {"pure": 70.6, "1e17 per cm³": 70.1, "1e18 per cm³": 66.1, "1e19 per cm³": 49.6, "1e20 per cm³": 23.2, "1e21 per cm³": 6.71}, "defects_per_cm3_that_lower_it_by": {"a tenth": 1.7e+18, "half": 3.5e+19}, "with_1e20_defects_per_cm3": {"fall_at_300_K_percent": 67, "added_thermal_resistivity_at_300_K_m_K_per_kW": 29, "conductivity_at_300_K_with_part_of_the_scattering_W_per_m_K": {"the change of mass alone": 70.3, "the change of the bonds alone": 23.3}, "other_conductivities_W_per_m_K": {"at 200 K": {"pure": 122, "with_defects": 30.3}, "at 400 K": {"pure": 48.3, "with_defects": 19.0}, "at 600 K": {"pure": 28.2, "with_defects": 13.8}, "with boundaries that limit free paths to 20 nm, at 300 K": {"pure": 8.2, "with_defects": 5.92}, "with boundaries that limit free paths to 100 nm, at 300 K": {"pure": 21.5, "with_defects": 11.0}, "with boundaries that limit free paths to 1000 nm, at 300 K": {"pure": 47.8, "with_defects": 16.7}}, "below_which_half_of_the_heat_is_carried_by_relaxation_times_at_300_K": {"frequency_THz": {"pure": 2.1}, "free_path_nm": {"pure": 310}}, "mean_scattering_rates_of_phonons_at_300_K_per_ns": {"0.5 THz": {"by_the_defects": 0.26, "by_their_mass_alone": 5.7e-05, "by_their_bonds_alone": 0.26, "in_the_pure_crystal": 1.4}, "1 THz": {"by_the_defects": 6.2, "by_their_mass_alone": 0.0011, "by_their_bonds_alone": 6.2, "in_the_pure_crystal": 3.4}, "1.5 THz": {"by_the_defects": 78, "by_their_mass_alone": 0.0073, "by_their_bonds_alone": 77, "in_the_pure_crystal": 5.1}, "2 THz": {"by_the_defects": 180, "by_their_mass_alone": 0.046, "by_their_bonds_alone": 180, "in_the_pure_crystal": 14}, "3 THz": {"by_the_defects": 49, "by_their_mass_alone": 0.27, "by_their_bonds_alone": 49, "in_the_pure_crystal": 35}, "4 THz": {"by_the_defects": 45, "by_their_mass_alone": 0.23, "by_their_bonds_alone": 45, "in_the_pure_crystal": 43}}}, "lowest_resonance": "none up to 4.4 THz, below which over 90% of the pure crystal's heat is carried", "the_guest's_neighbours": [{"to": "4 As", "distance_Å": 2.51, "stretching_constant_eV_per_Å2": 3.2}], "Al's_neighbours_in_the_pure_crystal": [{"to": "4 As", "distance_Å": 2.46, "stretching_constant_eV_per_Å2": 5.8}], "principal_stiffnesses_against_moving_that_atom_alone_eV_per_Å2": {"P": [7.5, 7.5, 7.5], "Al in the pure crystal": [9.6, 9.6, 9.6]}}}, "agreement": "At 300 K, 1e20 of these defects per cm³ lower the mean conductivity by 74% in r²SCAN, 76% in HSE06 and 67% in PBEsol. So the methods agree closely on the added resistivity, whose largest value is 1.09 times the smallest. Beside that of the Al that it replaces, the guest's mean stiffness is 28% lower in r²SCAN, 23% lower in HSE06 and 22% lower in PBEsol. In every method the change of the bonds alone scatters more than that of mass. The lowest resonance is at 2.0 THz in r²SCAN and 1.8 THz in HSE06, but PBEsol has none in the range that was searched.", "structure": {"host": {"cell_in_Å": {"r²SCAN": {"a": 5.677}, "HSE06": {"a": 5.676}, "PBEsol": {"a": 5.682}}, "sites_in_r²SCAN": [["Al", "4a", 0.0, 0.0, 0.0], ["As", "4c", 0.25, 0.25, 0.25]], "starting_structure": "a measured one from the Crystallography Open Database"}, "the_guest's_place_in_r²SCAN_as_fractions_of_the_cell": [0.0, 0.0, 0.0], "nearby_atoms_in_r²SCAN_in_Å_from_the_guest_with_x_along_a_and_y_in_the_plane_of_a_and_b": [["P", 0.0, 0.0, 0.0], ["As", 1.46, 1.46, 1.46], ["As", -1.46, -1.46, 1.46], ["As", -1.46, 1.46, -1.46], ["As", 1.46, -1.46, -1.46], ["Al", 2.85, 2.85, -0.01], ["Al", -2.85, -2.85, -0.01], ["Al", -2.85, -0.01, -2.85], ["Al", 0.01, 2.85, -2.85], ["Al", 2.85, -0.01, 2.85], ["Al", 0.01, -2.85, 2.85], ["Al", 2.85, -2.85, 0.01], ["Al", -0.01, -2.85, -2.85], ["Al", 2.85, 0.01, -2.85], ["Al", -2.85, 2.85, 0.01], ["Al", -2.85, 0.01, 2.85], ["Al", -0.01, 2.85, 2.85]]}, "notes": {"on all the methods": ["These values are for this defect alone, spread at random, with no clusters or precipitates. The higher concentrations may be far more than the crystal can dissolve.", "Spin–orbit coupling is left out.", "In r²SCAN, the added resistivity at 1e20 per cm³ changes by 1.4% without the finest mesh of wavevectors, by relaxation times, and by 5% if the second neighbours' own force constants come from the strain alone.", "In the small supercell, one k-point leaves a force of up to 0.32 eV/Å in r²SCAN on the structure that was relaxed with several. So the defect feels its periodic images strongly there, and the other methods' differences from r²SCAN are less sure.", "The pure crystal's own force constants and scattering rates were calculated once beforehand, in 100 core-hours, which the runs below leave out."], "on r²SCAN": ["Left free, it lost some of the symmetry of r²SCAN's structure in the small supercell, but gained only 4 meV by that. The single k-point lacks that symmetry too and is the likely cause, so it was relaxed again with the symmetry held, and that is the structure used."], "on HSE06": ["Force constants that should be equal differ from their mean by up to 0.36 eV/Å², or 3.4% of a host atom's stiffness, so they are rough.", "Left free, it lost some of the symmetry of r²SCAN's structure in the small supercell, but gained only 1 meV by that. The single k-point lacks that symmetry too and is the likely cause, so it was relaxed again with the symmetry held, and that is the structure used."], "on PBEsol": ["Force constants that should be equal differ from their mean by up to 0.32 eV/Å², or 3.2% of a host atom's stiffness, so they are rough.", "Left free, it lost some of the symmetry of r²SCAN's structure in the small supercell, but gained only 1 meV by that. The single k-point lacks that symmetry too and is the likely cause, so it was relaxed again with the symmetry held, and that is the structure used."]}, "run_times": ["r²SCAN relaxation in VASP, 3 runs (64 to 216 atoms): 414 to 747 s each on 32 vCPUs (AMD EPYC).", "r²SCAN relaxation in VASP (64 atoms): 57 s on 16 vCPUs (AMD EPYC).", "r²SCAN force constants in VASP (64 atoms): 618 s on 16 vCPUs (Intel Xeon).", "the change in the force constants, and the supercell's stability, 4 runs: 2 to 3 s each on 4 vCPUs (AMD EPYC, Intel Xeon).", "r²SCAN force constants in VASP, 2 runs (216 atoms): 1,058 to 1,188 s each on 32 vCPUs (AMD EPYC, Intel Xeon).", "the change in the force constants, matched between the supercells, 3 runs: 1 to 2 s each on 4 vCPUs (Intel Xeon).", "the T-matrix, and the Boltzmann equation in phono3py, 3 runs: 279 to 459 s each on 16 vCPUs (Intel Xeon).", "the scattering's phase shifts, for any resonances, 3 runs: 69 to 99 s each on 16 vCPUs (AMD EPYC, Intel Xeon).", "HSE06 relaxation in VASP, 2 runs (64 atoms): 309 to 523 s each on 16 vCPUs (AMD EPYC, Intel Xeon).", "HSE06 force constants in VASP (64 atoms): 1,151 s on 16 vCPUs (Intel Xeon).", "PBEsol relaxation in VASP, 2 runs (64 atoms): 74 to 79 s each on 16 vCPUs (Intel Xeon).", "PBEsol force constants in VASP (64 atoms): 160 s on 16 vCPUs (AMD EPYC)."]}